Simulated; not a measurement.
{"material": "amorphous SiO₂/largely crystalline HfO₂ with an oxide layer of 75% Sn and 25% Ge", "family": "dipole layers between amorphous silica and largely crystalline hafnia", "design": {"dopant": "Sn", "codopant": "Ge", "share": 25}, "added_cations_1e14_per_cm2": {"Ge": 1.81, "Sn": 5.44}, "method": "Learned potentials made this structure. NEP89 quenched the two films, and PET-MAD relaxed them, and then, with every mass set to 25 u, melted the middle of the stack at 5000 K, held it at 3200 K for 4.5 ps, cooled it to 1400 K in 9 ps and then to 100 K, and relaxed it. r²SCAN at 500 eV (PAW, Γ point, dipole correction) then relaxed it for up to 12 steps, towards 0.12 eV/Å. Atoms tagged 0 stayed where the potentials put them, and those tagged 2 moved as one body. The undoped stacks' and crystalline oxides' values were calculated beforehand in the DFT code, with the same PAW files. A threshold shift is the vacuum step of a blank, which is the same stack with a layer of HfO₂, less this stack's.", "check_against_measurements": "This method missed its check: for six elements, differences between mean shifts were 0.32 V off, where 0.25 was allowed and predicting no change gives 0.44. That supports a large change's direction, and not its size. The other quantities are unchecked. No measured shift was compared for Ge. No measured shift was compared for Sn.", "limits": "There is no silicon channel, gate metal or fixed charge, and the layer was put at the interface by hand. The potentials have no explicit long-range electrostatics. PET-MAD's energies favour large dipoles more than r²SCAN's do, so it probably exaggerates differences between layers. The slab's free faces can set its gap. The melt's height is fixed by an assumed volume for each oxide, which the added thickness mostly repeats.", "note": "This is one small glass. Its step scatters from glass to glass by 0.6 to 1.2 V, depending on the layer, so only the mean of many is a prediction. A state's shares are as the DFT code divides it among the atoms, and another division would give other shares.", "zero_of_the_shifts": "The blank only adds HfO₂ to HfO₂, which should shift nothing, yet its vacuum step lies 0.26 ± 0.05 V from that of the stack with no layer, for an unknown cause. So the zero of these shifts is unsure by about that much, and those from the blank were mostly more negative than the measured ones.", "threshold_shift_of_all_cells_V": {"mean": 0.03, "standard_error": 0.074, "cells": 123, "mean_from_the_stack_with_no_layer": 0.295}, "r2SCAN": {"vacuum_step_hafnia_less_silica_eV": -0.65, "slab_gap_eV": 2.607, "highest_filled_state_shares": {"Si": 0.0, "O": 0.96, "Hf": 0.03, "Sn": 0.0, "Ge": 0.0}, "lowest_empty_state_shares": {"Si": 0.03, "O": 0.58, "Hf": 0.03, "Sn": 0.35, "Ge": 0.0}, "threshold_shift_V": -0.312, "largest_force_left_eV_per_angstrom": 0.092, "dopants": {"Ge": {"effective_coordination_number": 3.95, "oxygen_bond_angstrom": 1.76, "share_of_its_oxygens_on_Si": 0.0, "share_of_its_oxygens_on_Hf": 0.88}, "Sn": {"effective_coordination_number": 4.62, "oxygen_bond_angstrom": 2.005, "share_of_its_oxygens_on_Si": 0.5, "share_of_its_oxygens_on_Hf": 0.54}}, "Si_O_Si_bridges": 41, "oxygens_on_one_Si": 14, "O_O_bonds": 0}, "structure_from_the_learned_potentials": {"cell_angstrom": [10.5, 10.5, 29.0], "elements": "Si O Si O O Si Si O Si O O O O Si O Si O O O O Si O Si O O Si Si Si O O O O Si O O Si O O O Si O O O Si O Si O O O O O O O Si Si O O O O O O O Si Si Si O Si O O Si O O Hf Hf Hf Hf Hf O O O Hf Hf O Hf Hf O O O O O O Hf O O O O O O Hf Hf O Hf O O O O O O Hf O O O Hf O Hf O Hf Hf O O O O O Hf O Hf O O O O O Hf Hf O Hf Hf O O O O O O O O Sn O O O Ge O O O Sn Sn Ge O O O Sn O O O Sn O O Sn O O", "tags": "111100101001000000000101111000010101001010100010101100110001111111110011222122222111221121121212111112121112121222121121221212121221122121112122111111111111111111111111", "positions_angstrom": [[7.474, 4.862, 8.951], [5.878, 3.418, 12.478], [0.642, 2.071, 11.605], [0.305, 8.597, 12.453], [0.617, 8.298, 5.613], [5.634, 7.336, 8.294], [5.758, 4.651, 11.46], [6.863, 6.361, 8.744], [9.778, 8.175, 11.208], [8.092, 10.269, 7.69], [0.619, 5.64, 5.749], [4.979, 7.924, 9.664], [3.835, 1.949, 5.123], [0.667, 4.243, 6.579], [4.625, 6.351, 7.468], [8.202, 0.136, 6.095], [4.425, 3.103, 7.365], [7.179, 9.641, 5.283], [0.771, 4.534, 8.178], [8.822, 2.155, 8.324], [4.677, 1.736, 8.203], [6.379, 4.211, 9.999], [8.435, 2.931, 6.957], [2.61, 8.882, 9.052], [6.86, 5.74, 12.008], [2.577, 5.664, 11.525], [3.439, 0.894, 11.01], [1.352, 7.004, 6.209], [7.817, 1.752, 5.972], [5.42, 7.312, 5.122], [9.778, 3.491, 6.257], [1.984, 5.652, 13.088], [3.579, 0.453, 5.766], [8.614, 9.965, 14.227], [2.006, 3.444, 6.146], [3.552, 8.371, 10.238], [9.753, 10.49, 5.615], [1.272, 7.04, 7.843], [2.771, 7.228, 11.05], [5.799, 8.831, 5.688], [3.611, 9.718, 11.219], [2.869, 7.014, 5.661], [1.821, 0.953, 11.221], [7.788, 0.97, 8.738], [6.238, 1.427, 8.527], [0.658, 9.84, 6.111], [9.046, 4.812, 9.491], [2.009, 0.063, 5.556], [9.367, 6.627, 11.365], [0.725, 9.852, 7.72], [7.873, 0.77, 10.316], [8.453, 9.004, 11.517], [3.978, 0.544, 7.344], [3.627, 3.347, 5.969], [10.028, 6.035, 16.568], [0.05, 8.408, 9.811], [5.976, 8.555, 7.281], [4.214, 4.76, 5.37], [7.401, 4.099, 7.48], [3.38, 8.019, 13.531], [9.446, 7.52, 16.31], [3.897, 1.607, 9.65], [8.41, 5.932, 12.513], [0.16, 4.379, 9.668], [5.43, 2.052, 13.193], [4.13, 5.063, 11.384], [1.108, 8.517, 8.605], [9.188, 4.557, 12.918], [4.566, 9.791, 5.205], [4.319, 6.324, 5.865], [9.958, 1.259, 12.321], [1.324, 5.153, 10.585], [6.882, 4.395, 22.346], [9.47, 2.642, 23.445], [4.219, 9.644, 23.438], [2.215, 2.51, 18.853], [9.472, 9.641, 23.442], [8.323, 0.895, 23.87], [5.473, 6.143, 21.862], [2.751, 6.144, 22.058], [1.636, 4.395, 22.349], [5.927, 6.343, 19.628], [6.286, 4.443, 20.22], [1.673, 10.296, 16.083], [9.469, 6.14, 23.444], [5.513, 4.398, 23.821], [10.242, 0.375, 16.264], [3.93, 6.238, 19.136], [0.263, 7.897, 23.811], [9.366, 0.538, 19.847], [2.658, 1.241, 17.016], [1.636, 7.895, 22.341], [5.964, 5.826, 17.563], [8.321, 4.395, 23.873], [0.392, 2.91, 15.243], [0.262, 4.39, 23.819], [4.128, 2.056, 19.145], [4.806, 8.632, 18.306], [4.407, 2.185, 16.585], [2.57, 6.81, 14.853], [6.722, 1.04, 13.297], [6.885, 7.89, 22.343], [6.775, 8.022, 20.257], [2.748, 2.647, 22.061], [8.177, 2.056, 16.202], [1.431, 3.836, 20.044], [3.085, 3.697, 17.293], [0.224, 2.637, 21.863], [5.956, 2.534, 19.654], [8.003, 6.141, 22.051], [8.939, 4.821, 16.37], [5.47, 2.653, 21.862], [6.886, 0.895, 22.343], [2.748, 9.645, 22.05], [0.452, 9.71, 19.736], [5.512, 0.896, 23.81], [9.824, 2.662, 19.913], [7.814, 9.683, 19.584], [8.322, 7.888, 23.87], [0.113, 5.957, 18.078], [7.998, 2.646, 22.056], [3.072, 7.898, 23.868], [6.727, 0.795, 20.235], [4.219, 2.646, 23.448], [7.983, 2.846, 18.88], [1.633, 0.894, 22.344], [6.296, 8.977, 15.575], [3.072, 0.893, 23.869], [8.416, 6.941, 13.764], [0.221, 9.646, 21.857], [5.513, 7.895, 23.814], [7.559, 0.092, 15.93], [2.868, 7.978, 18.476], [3.072, 4.398, 23.878], [4.221, 6.145, 23.447], [9.737, 6.242, 19.818], [5.472, 9.64, 21.855], [1.078, 8.545, 14.877], [1.478, 0.982, 20.11], [4.049, 5.616, 15.245], [0.228, 6.14, 21.864], [3.365, 9.007, 16.202], [0.262, 0.89, 23.817], [7.995, 9.642, 22.061], [9.617, 8.28, 14.489], [2.49, 6.726, 17.004], [9.311, 4.443, 20.447], [9.412, 8.34, 19.776], [5.027, 9.301, 16.684], [0.154, 2.535, 18.016], [7.949, 6.034, 18.914], [7.879, 9.824, 17.669], [7.521, 4.417, 17.675], [2.091, 9.382, 13.053], [9.919, 2.112, 16.42], [5.816, 3.267, 17.577], [2.159, 0.412, 14.213], [4.865, 2.309, 14.683], [8.24, 0.329, 12.21], [1.421, 9.376, 17.997], [1.361, 3.102, 12.604], [0.181, 2.866, 10.262], [0.416, 4.287, 13.849], [4.255, 1.428, 12.265], [0.61, 5.768, 15.281], [4.045, 5.391, 17.215], [1.664, 8.007, 20.164], [5.55, 0.536, 16.821]]}, "structure_after_r2SCAN": {"cell_angstrom": [10.5, 10.5, 29.0], "elements": "Si O Si O O Si Si O Si O O O O Si O Si O O O O Si O Si O O Si Si Si O O O O Si O O Si O O O Si O O O Si O Si O O O O O O O Si Si O O O O O O O Si Si Si O Si O O Si O O Hf Hf Hf Hf Hf O O O Hf Hf O Hf Hf O O O O O O Hf O O O O O O Hf Hf O Hf O O O O O O Hf O O O Hf O Hf O Hf Hf O O O O O Hf O Hf O O O O O Hf Hf O Hf Hf O O O O O O O O Sn O O O Ge O O O Sn Sn Ge O O O Sn O O O Sn O O Sn O O", "tags": "111100101001000000000101111000010101001010100010101100110001111111110011222122222111221121121212111112121112121222121121221212121221122121112122111111111111111111111111", "positions_angstrom": [[7.493, 4.87, 8.941], [5.934, 3.431, 12.439], [0.695, 2.098, 11.576], [0.374, 8.586, 12.424], [0.617, 8.298, 5.613], [5.634, 7.336, 8.294], [5.815, 4.672, 11.44], [6.863, 6.361, 8.744], [9.831, 8.181, 11.187], [8.092, 10.269, 7.69], [0.619, 5.64, 5.749], [5.025, 7.951, 9.664], [3.835, 1.949, 5.123], [0.667, 4.243, 6.579], [4.625, 6.351, 7.468], [8.202, 0.136, 6.095], [4.425, 3.103, 7.365], [7.179, 9.641, 5.283], [0.771, 4.534, 8.178], [8.822, 2.155, 8.324], [4.677, 1.736, 8.203], [6.421, 4.208, 9.988], [8.435, 2.931, 6.957], [2.671, 8.88, 8.973], [6.92, 5.751, 12.001], [2.634, 5.674, 11.446], [3.479, 0.914, 10.991], [1.352, 7.004, 6.209], [7.817, 1.752, 5.972], [5.42, 7.312, 5.122], [9.778, 3.491, 6.257], [2.069, 5.68, 13.011], [3.579, 0.453, 5.766], [8.796, 10.021, 14.152], [2.006, 3.444, 6.146], [3.58, 8.388, 10.19], [9.753, 10.49, 5.615], [1.272, 7.04, 7.843], [2.791, 7.232, 10.962], [5.799, 8.831, 5.688], [3.616, 9.733, 11.159], [2.869, 7.014, 5.661], [1.868, 0.983, 11.19], [7.788, 0.97, 8.738], [6.238, 1.427, 8.527], [0.658, 9.84, 6.111], [9.06, 4.824, 9.478], [2.009, 0.063, 5.556], [9.405, 6.638, 11.315], [0.725, 9.852, 7.72], [7.879, 0.773, 10.314], [8.514, 9.023, 11.481], [3.978, 0.544, 7.344], [3.627, 3.347, 5.969], [10.212, 6.136, 16.496], [0.123, 8.431, 9.812], [5.976, 8.555, 7.281], [4.214, 4.76, 5.37], [7.401, 4.099, 7.48], [3.485, 8.055, 13.397], [9.595, 7.611, 16.256], [3.901, 1.654, 9.639], [8.47, 5.965, 12.496], [0.171, 4.388, 9.663], [5.514, 2.061, 13.154], [4.192, 5.09, 11.323], [1.148, 8.523, 8.587], [9.262, 4.596, 12.9], [4.566, 9.791, 5.205], [4.319, 6.324, 5.865], [10.012, 1.296, 12.292], [1.355, 5.16, 10.551], [7.135, 4.55, 22.191], [9.723, 2.797, 23.289], [4.472, 9.799, 23.282], [2.408, 2.7, 18.744], [9.725, 9.797, 23.287], [8.576, 1.05, 23.715], [5.726, 6.298, 21.706], [3.005, 6.299, 21.902], [1.889, 4.55, 22.193], [6.154, 6.502, 19.478], [6.499, 4.591, 20.046], [1.846, 10.424, 15.978], [9.722, 6.296, 23.289], [5.766, 4.553, 23.666], [10.422, 0.509, 16.2], [4.162, 6.37, 18.976], [0.516, 8.052, 23.655], [9.596, 0.674, 19.714], [2.796, 1.394, 16.885], [1.889, 8.05, 22.186], [6.195, 5.998, 17.394], [8.575, 4.55, 23.717], [0.609, 3.023, 15.182], [0.516, 4.545, 23.663], [4.343, 2.169, 18.944], [5.021, 8.772, 18.179], [4.573, 2.289, 16.538], [2.718, 6.837, 14.732], [6.83, 1.084, 13.301], [7.138, 8.045, 22.187], [7.007, 8.168, 20.108], [3.002, 2.802, 21.906], [8.37, 2.198, 16.06], [1.693, 4.044, 19.936], [3.282, 3.858, 17.192], [0.478, 2.792, 21.707], [6.157, 2.674, 19.514], [8.256, 6.296, 21.895], [9.147, 4.905, 16.297], [5.723, 2.808, 21.706], [7.139, 1.05, 22.188], [3.002, 9.8, 21.894], [0.686, 9.854, 19.594], [5.765, 1.051, 23.654], [9.994, 2.793, 19.804], [8.043, 9.823, 19.465], [8.576, 8.043, 23.715], [0.352, 6.077, 17.98], [8.251, 2.802, 21.901], [3.326, 8.054, 23.712], [6.958, 0.949, 20.079], [4.473, 2.801, 23.292], [8.179, 2.977, 18.748], [1.886, 1.05, 22.188], [6.514, 9.109, 15.442], [3.325, 1.048, 23.713], [8.523, 6.999, 13.725], [0.474, 9.801, 21.702], [5.766, 8.05, 23.658], [7.764, 0.232, 15.828], [3.094, 8.106, 18.329], [3.325, 4.553, 23.723], [4.474, 6.3, 23.291], [9.963, 6.382, 19.711], [5.725, 9.796, 21.699], [1.235, 8.608, 14.817], [1.708, 1.135, 19.958], [4.232, 5.68, 15.088], [0.481, 6.295, 21.708], [3.583, 9.202, 16.058], [0.516, 1.045, 23.661], [8.248, 9.797, 21.905], [9.764, 8.318, 14.43], [2.721, 6.856, 16.85], [9.518, 4.586, 20.325], [9.65, 8.481, 19.654], [5.247, 9.434, 16.552], [0.348, 2.702, 17.923], [8.173, 6.183, 18.782], [8.095, 9.953, 17.552], [7.705, 4.568, 17.582], [2.168, 9.403, 12.991], [10.1, 2.246, 16.343], [6.012, 3.431, 17.433], [2.226, 0.487, 14.052], [4.92, 2.349, 14.614], [8.315, 0.339, 12.192], [1.62, 9.468, 17.843], [1.427, 3.152, 12.532], [0.202, 2.872, 10.233], [0.519, 4.362, 13.778], [4.378, 1.385, 12.211], [0.755, 5.874, 15.187], [4.289, 5.519, 17.065], [1.925, 8.169, 20.021], [5.769, 0.668, 16.718]]}, "run_times": ["melt and quench of 2 cells with the learned potential PET-MAD, 64 runs (168 atoms): 3,478 to 8,667 s each on 4 vCPUs (AMD EPYC).", "r²SCAN relaxation, 128 runs (168 atoms): 98 to 833 s each on 16 vCPUs (AMD EPYC, Intel Xeon).", "HSE06 single point, 4 runs (168 atoms): 520 to 907 s each on 16 vCPUs (AMD EPYC, Intel Xeon)."]}